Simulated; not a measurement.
{"formula": "CaAu4InGa2", "space_group": "R-3m", "property": "orbital make-up of the electronic states", "method": {"name": "r²SCAN, with Löwdin's projections of the states", "program": "our DFT code", "known_error": "In our tests on 61 crystals, our DFT code and VASP agreed within 0.05 eV on a centre and 1 point on a share nine times in ten, but another choice of orbitals often changes a share by 10 to 60% of itself, and typically moves a centre by 0.1 eV, or by 0.3 for an early metal's d and 0.7 for a metal's p."}, "notes": ["Our DFT code projects the states on free atoms' orbitals, made orthogonal by Löwdin's method, and our own script averages over energy, so counts and shares are approximate.", "A shell's centre is the mean energy of the middle 80% of its filled states, over all its element's atoms, and its marks are the means around their 10% and 90% points. Its count includes its share of the bonds, so a formally empty shell has one too.", "Energies are from the Fermi level, and states are counted down to −12 eV, or −17 for In 5s, In 5p, Ga 4s and Ga 4p. A shell may have gaps between its marks, so its centre is a mean and needn't be a level. Weight in a distant band can pull a mark far out, and the centre too.", "Densities of states are of both spins, and are converged to about 5%, except beside narrow peaks and in dips. Those at the Fermi level are averaged over about 0.1 eV, so beside a steep edge they take in its tail.", "The rest of the states lies in shells that aren't named, such as most elements' outer s, or in no orbital, as between the atoms. Most metals' empty p shells aren't projected on, so their neighbours' counts and shares take in part of that weight.", "The empty d shell of Ca is projected on for the shares, and not for the counts.", "The d shell of Ca is wide enough to take in part of the neighbours' states, so its weight at the Fermi level can be too high.", "These states are calculated without spin–orbit coupling, which would split Au 5d and In 5p."], "values": {"filled_shells": {"Au 5d": {"electrons_per_atom": 9.6, "centre_eV": -4.87, "lower_mark_eV": -6.2, "upper_mark_eV": -3.6}, "In 5s": {"electrons_per_atom": 1.4, "centre_eV": -5.32, "lower_mark_eV": -8.2, "upper_mark_eV": -1.0}, "In 5p": {"electrons_per_atom": 2.1, "centre_eV": -3.45, "lower_mark_eV": -7.8, "upper_mark_eV": -0.4}, "Ga 4s": {"electrons_per_atom": 1.5, "centre_eV": -6.38, "lower_mark_eV": -9.2, "upper_mark_eV": -1.2}, "Ga 4p": {"electrons_per_atom": 2.4, "centre_eV": -3.67, "lower_mark_eV": -7.0, "upper_mark_eV": -0.5}}, "states_at_the_fermi_level_per_eV_per_atom": 0.36, "mean_states_per_eV_per_atom_in_ranges_from_the_fermi_level": {"−1.5 to 0 eV": 0.35, "−0.3 to 0 eV": 0.36, "0 to 0.3 eV": 0.37, "0 to 1.5 eV": 0.31}, "shares_at_the_fermi_level_percent": {"Ga 4p": 33, "In 5p": 18, "Ca 3d": 11, "Au 5d": 11, "Ga 4s": 6, "In 5s": 4, "the rest": 17}, "states_at_the_fermi_level_per_eV_per_atom_of_its_element": {"Ca 3d": 0.32, "Au 5d": 0.076, "In 5s": 0.11, "In 5p": 0.52, "Ga 4s": 0.087, "Ga 4p": 0.46}}, "structure": {"cell": {"a": 4.357, "c": 29.954}, "sites": [["Ca", "3a", 0, 0, 0], ["Au", "6c", 0, 0, 0.1192], ["Au", "6c", 0, 0, 0.3961], ["In", "3b", 0, 0, 0.5], ["Ga", "6c", 0, 0, 0.2554]], "relaxed_in": "r²SCAN", "starting_structure": "a calculated one from the Alexandria database"}, "ground_state": {"method": "r²SCAN", "program": "our DFT code", "energy_above_hull_meV_per_atom": 94, "magnetic_order": "none"}, "notes_on_the_results": {"notes": ["Within 1.5 eV of the Fermi level the density of states, per eV and atom and averaged over about 0.1 eV, is highest (0.42) at −0.85 eV. Within 1.5 eV of the Fermi level it is lowest (0.24) at +0.80 eV."]}, "run_times": {"this_property": ["Our DFT code, r²SCAN single point with density of states, 2 runs (8 atoms, 10×10×10 k-mesh, 18×18×18 k-mesh for the density of states): 25 to 44 s each on 16 vCPUs.", "Of these, the runs added for the analysis of the shells (methods run: r²SCAN) used 6.7 vCPU-minutes.", "Of these, the runs added for the analysis of the Fermi level (methods run: r²SCAN) used 12 vCPU-minutes.", "A calculation may also rest on runs that weren't added for it."]}}